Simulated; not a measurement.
{"material": "CoSi on AlGaN₂(10-10)", "family": "contacts to nitride semiconductors", "design": {"semiconductor": "AlGaN2", "face": "(10-10)", "contact": "CoSi"}, "name": "CoSi on AlGaN₂(10-10)", "semiconductor": "AlGaN2", "semiconductor_face": "(10-10)", "contact": "CoSi", "contact_structure": "FeSi type", "contact_space_group": "P2_13", "spin": "none, so any magnetic order is left out", "terminating_element": null, "segregated_element": null, "method": "Periodic cells of alternating semiconductor and contact, each with two interfaces and its own orientation of the contact, which takes the strain. The learned potential PET-MAD chose each cell's endings and arrangement. Our DFT code then relaxed all but the semiconductor's middle in r²SCAN (PAW, 480 eV). A barrier joins r²SCAN's Fermi level to the bulk's HSE06 band edges through the electrostatic potential in that middle, with spin–orbit coupling in the valence edge. It is the named face's, and the interface energy is the mean of that face's and the opposite one's. The interface energy is against the bulk semiconductor and the strained contact, whose strain energy is the learned potential's, at the chemical potentials given, which are in the middle of any range that is left free, and against the pure element for any added atoms. That with no reservoir has each cell at the potentials that favour it least, of those that the two crystals allow with the difference between the two mixed elements held as given. A relaxation has settled once its forces are under 0.12 eV/Å and the next step promises under 0.03 eV, or once they are under 0.35 eV/Å and two steps have gained under 0.03 eV.", "check_against_measurements": {"summary": "This method failed its comparison with measurements on such contacts. Against published electron barriers of 13 contacts on GaN and AlN, it was 1.16 eV off (root mean square), though studies of n-type and p-type layers differ by more than that among themselves. Within one study, the difference between two contacts was 1.00 eV off, which is worse than the 0.42 eV of predicting none. AlGaN₂, BN, most compounds and interface energies are unchecked. That comparison came before the search was made to favour stoichiometric faces, and a rerun of most of its cases was still worse than predicting none. The calculated gaps of GaN and AlN are 3.15 and 5.61 eV, against a measured 3.43 (Liu et al., MRS Proceedings) and 6.02 (Physical Review B 82, 075208, 2010). So these values are this method's, and aren't known to be a real contact's.", "properties": {}}, "notes": ["this face is nonpolar, but the ordered crystal's two sides differ, so the barrier is one side's, and is rough, as the potential's slope in the semiconductor's middle is followed in a straight line to the face", "every interface is clean and at 0 K; the search lets the outer 3 to 4 Å of each crystal mix, which for a reactive metal can take up most or all of the contact, as that may be only 11 Å thick", "the search is short and can miss the lowest arrangement, and the barriers have no image lowering or band bending", "the k-mesh is shifted to leave out the zone's centre, so states at a band's very edge aren't sampled; a negative barrier means that the Fermi level lies in the band, and its size is rough", "VASP supplied the band edges' small steps from the k-mesh to the true extrema, and the spin–orbit shift", "the two mixed elements' chemical potentials differ as the energies of formation of AlN and GaN do, or as nearly as the contact allows", "in choosing the cells, any more or less N than a stoichiometric face has was priced at whichever end of the semiconductor's range of chemical potentials favours it least", "AlGaN₂ is an ordered crystal, which stands for the alloy with equal parts"], "electron_barrier_eV": 1.71, "hole_barrier_eV": 2.47, "hse06_band_gap_eV": 4.18, "interface_energy_J_per_m2": 2.03, "interface_energy_with_no_reservoir_J_per_m2": 2.1, "values_are": "means over the cells", "cells_without_a_result": 0, "barrier_standard_error_eV": 0.19, "barrier_standard_error_is": "from the 0.27 eV by which such a contact's cells usually scatter", "chemical_potentials_against_the_elements_eV": {"Al": -2.6, "Ga": -0.65, "N": -0.65, "Co": -0.49, "Si": -0.49}, "cells": [{"contact_face": "(111)", "contact_strains_percent": [1.5, -5.0], "area_angstrom2": 32.1, "formula": "Al18Co19Ga20N38Si20", "electron_barrier_eV": 1.56, "hole_barrier_eV": 2.62, "interface_energy_J_per_m2": 2.01, "rough_electron_barrier_at_the_opposite_face_eV": 1.36, "k_mesh": [6, 6, 1], "largest_force_eV_per_angstrom": 0.082, "relaxation_settled": true, "thickest_mixed_layer_angstrom": 0.0, "contact_atoms": 39, "contact_atoms_over_3.6_angstrom_from_the_semiconductors": 25, "structure_from_the_learned_potential": {"lattice_angstrom": [[3.145, 5.098, 0.0], [-3.145, 5.098, 0.0], [-1.595, -0.329, 39.197]], "species": ["Si", "Co", "Si", "Si", "Si", "Co", "Co", "Co", "Si", "N", "Ga", "N", "Ga", "Al", "N", "N", "Al", "N", "Ga", "N", "Ga", "Al", "N", "Al", "N", "N", "N", "Ga", "Ga", "Al", "N", "Al", "N", "Ga", "N", "Ga", "N", "Al", "N", "Al", "N", "Ga", "N", "Ga", "N", "Al", "N", "Al", "N", "Ga", "N", "Ga", "N", "Al", "N", "Al", "N", "Ga", "N", "Ga", "N", "Al", "N", "Al", "N", "Ga", "N", "Ga", "N", "Al", "Al", "N", "N", "N", "Ga", "N", "Ga", "Al", "N", "Al", "N", "N", "N", "Ga", "Ga", "Si", "Si", "Si", "Co", "Co", "Co", "Si", "Co", "Si", "Si", "Si", "Co", "Co", "Co", "Si", "Co", "Si", "Si", "Si", "Co", "Co", "Co", "Si", "Co", "Si", "Si", "Si", "Co", "Co", "Co"], "cartesian_positions_angstrom": [[1.922, 6.822, -16.685], [-1.25, 5.109, -16.424], [-0.282, 9.661, -15.708], [-0.625, 7.133, -15.702], [0.36, 3.659, -15.693], [0.356, 1.563, -15.042], [1.017, 5.606, -15.016], [-1.837, 3.131, -14.918], [-1.464, 5.145, -13.935], [0.008, 5.591, -13.125], [-0.264, 2.613, -13.112], [0.338, 0.754, -13.096], [0.173, 7.523, -13.101], [-3.116, 5.126, -11.384], [-0.035, 8.31, -11.389], [-0.021, 3.205, -11.344], [0.03, 5.08, -11.319], [1.6, 5.68, -10.466], [-1.583, 7.607, -10.447], [-1.551, 5.654, -10.426], [1.549, 7.64, -10.403], [1.584, 5.098, -8.621], [1.568, 3.204, -8.652], [-1.568, 5.099, -8.605], [-1.582, 3.206, -8.622], [0.009, 5.674, -7.724], [0.002, 0.579, -7.721], [0.002, 2.542, -7.711], [-0.01, 7.637, -7.708], [0.003, 5.105, -5.893], [-0.0, 3.212, -5.912], [0.0, 0.009, -5.892], [-0.002, 8.309, -5.91], [-1.573, 2.55, -4.994], [1.573, 5.681, -4.994], [1.573, 2.55, -4.994], [-1.573, 5.681, -4.994], [1.573, 5.109, -3.178], [1.573, 3.217, -3.178], [-1.573, 5.109, -3.178], [-1.573, 3.217, -3.178], [0.0, 2.55, -2.27], [0.0, 0.584, -2.27], [0.0, 7.647, -2.27], [0.0, 5.681, -2.27], [0.0, 0.012, -0.454], [0.0, 8.314, -0.454], [0.0, 5.109, -0.454], [0.0, 3.217, -0.454], [1.573, 2.55, 0.454], [-1.573, 5.681, 0.454], [-1.573, 2.55, 0.454], [1.573, 5.681, 0.454], [-1.573, 5.109, 2.27], [-1.573, 3.217, 2.27], [1.573, 5.109, 2.27], [1.573, 3.217, 2.27], [0.0, 7.647, 3.178], [0.0, 5.681, 3.178], [0.0, 2.55, 3.178], [0.0, 0.584, 3.178], [0.0, 5.109, 4.994], [0.0, 3.217, 4.994], [0.0, 0.012, 4.994], [0.0, 8.314, 4.994], [-1.571, 2.551, 5.893], [1.57, 5.684, 5.91], [1.573, 2.553, 5.893], [-1.573, 5.686, 5.906], [-1.574, 5.106, 7.703], [1.567, 5.11, 7.714], [-1.566, 3.212, 7.722], [1.577, 3.218, 7.723], [-0.001, 0.591, 8.62], [0.003, 7.639, 8.606], [-0.012, 5.677, 8.642], [0.011, 2.557, 8.621], [0.025, 10.194, 10.397], [0.053, 8.308, 10.428], [-0.054, 5.11, 10.447], [0.01, 3.23, 10.462], [1.568, 5.613, 11.312], [-1.622, 5.784, 11.337], [-1.509, 2.506, 11.347], [1.615, 2.721, 11.433], [1.624, 5.132, 13.055], [-1.752, 5.936, 13.131], [0.922, 8.448, 13.476], [-1.266, 8.104, 13.897], [-0.579, 1.869, 14.034], [-0.331, 4.461, 14.121], [0.306, 6.485, 14.748], [-2.866, 4.801, 15.107], [1.282, 4.275, 15.781], [0.89, 1.747, 15.779], [-1.272, 3.314, 15.836], [-0.356, 7.832, 16.532], [1.871, 6.345, 16.596], [-0.598, 5.308, 16.623], [-2.822, 4.806, 17.396], [0.294, 3.092, 17.662], [-1.268, 6.715, 18.343], [1.277, 7.661, 18.354], [0.894, 5.129, 18.376], [-0.346, 1.038, 19.139], [-1.27, 4.648, 19.146], [-0.589, 8.694, 19.151], [0.336, 3.098, 19.96], [0.291, 6.491, 20.208], [1.878, 5.012, 20.928], [-1.867, 5.96, 20.921], [0.893, 8.521, 20.947], [-0.356, 4.436, 21.661], [-1.258, 8.042, 21.715], [-0.585, 1.89, 21.722]]}, "structure_relaxed_in_r2scan": {"lattice_angstrom": [[3.145, 5.098, 0.0], [-3.145, 5.098, 0.0], [-1.656, -0.357, 39.212]], "species": ["Si", "Co", "Si", "Si", "Si", "Co", "Co", "Co", "Si", "N", "Ga", "N", "Ga", "Al", "N", "N", "Al", "N", "Ga", "N", "Ga", "Al", "N", "Al", "N", "N", "N", "Ga", "Ga", "Al", "N", "Al", "N", "Ga", "N", "Ga", "N", "Al", "N", "Al", "N", "Ga", "N", "Ga", "N", "Al", "N", "Al", "N", "Ga", "N", "Ga", "N", "Al", "N", "Al", "N", "Ga", "N", "Ga", "N", "Al", "N", "Al", "N", "Ga", "N", "Ga", "N", "Al", "Al", "N", "N", "N", "Ga", "N", "Ga", "Al", "N", "Al", "N", "N", "N", "Ga", "Ga", "Si", "Si", "Si", "Co", "Co", "Co", "Si", "Co", "Si", "Si", "Si", "Co", "Co", "Co", "Si", "Co", "Si", "Si", "Si", "Co", "Co", "Co", "Si", "Co", "Si", "Si", "Si", "Co", "Co", "Co"], "cartesian_positions_angstrom": [[1.961, 6.875, -16.7], [-1.219, 5.137, -16.44], [-0.233, 9.728, -15.739], [-0.586, 7.156, -15.727], [0.389, 3.715, -15.695], [0.409, 1.619, -15.006], [1.088, 5.663, -15.015], [-1.81, 3.156, -14.918], [-1.453, 5.154, -13.942], [0.001, 5.612, -13.105], [-0.277, 2.636, -13.123], [0.347, 0.745, -13.073], [0.114, 7.554, -13.162], [-3.121, 5.131, -11.39], [-0.039, 8.316, -11.388], [-0.03, 3.218, -11.325], [0.019, 5.097, -11.319], [1.594, 5.691, -10.448], [-1.59, 7.615, -10.464], [-1.559, 5.666, -10.405], [1.537, 7.649, -10.424], [1.58, 5.103, -8.631], [1.566, 3.207, -8.642], [-1.574, 5.103, -8.61], [-1.587, 3.207, -8.617], [0.006, 5.677, -7.714], [-0.002, 0.583, -7.71], [-0.003, 2.545, -7.722], [-0.014, 7.638, -7.716], [0.002, 5.105, -5.901], [-0.0, 3.21, -5.904], [-0.001, 0.009, -5.899], [-0.002, 8.308, -5.902], [-1.573, 2.55, -4.994], [1.573, 5.681, -4.994], [1.573, 2.55, -4.994], [-1.573, 5.681, -4.994], [1.573, 5.109, -3.178], [1.573, 3.217, -3.178], [-1.573, 5.109, -3.178], [-1.573, 3.217, -3.178], [0.0, 2.55, -2.27], [0.0, 0.584, -2.27], [0.0, 7.647, -2.27], [0.0, 5.681, -2.27], [0.0, 0.012, -0.454], [0.0, 8.314, -0.454], [0.0, 5.109, -0.454], [0.0, 3.217, -0.454], [1.573, 2.55, 0.454], [-1.573, 5.681, 0.454], [-1.573, 2.55, 0.454], [1.573, 5.681, 0.454], [-1.573, 5.109, 2.27], [-1.573, 3.217, 2.27], [1.573, 5.109, 2.27], [1.573, 3.217, 2.27], [0.0, 7.647, 3.178], [0.0, 5.681, 3.178], [0.0, 2.55, 3.178], [0.0, 0.584, 3.178], [0.0, 5.109, 4.994], [0.0, 3.217, 4.994], [0.0, 0.012, 4.994], [0.0, 8.314, 4.994], [-1.57, 2.549, 5.904], [1.571, 5.684, 5.9], [1.574, 2.553, 5.906], [-1.572, 5.688, 5.895], [-1.567, 5.107, 7.708], [1.572, 5.11, 7.721], [-1.554, 3.212, 7.714], [1.588, 3.217, 7.721], [0.006, 0.593, 8.607], [0.018, 7.642, 8.629], [-0.006, 5.682, 8.628], [0.021, 2.557, 8.64], [0.036, 10.196, 10.4], [0.089, 8.31, 10.429], [-0.046, 5.114, 10.453], [0.029, 3.236, 10.451], [1.578, 5.612, 11.287], [-1.611, 5.8, 11.311], [-1.469, 2.504, 11.395], [1.636, 2.73, 11.448], [1.592, 5.134, 13.054], [-1.753, 5.936, 13.126], [0.868, 8.451, 13.498], [-1.296, 8.095, 13.858], [-0.628, 1.867, 13.982], [-0.359, 4.45, 14.07], [0.268, 6.475, 14.738], [-2.908, 4.815, 15.09], [1.247, 4.277, 15.768], [0.85, 1.765, 15.76], [-1.294, 3.334, 15.829], [-0.378, 7.844, 16.518], [1.837, 6.359, 16.568], [-0.636, 5.326, 16.598], [-2.856, 4.823, 17.387], [0.267, 3.098, 17.638], [-1.291, 6.732, 18.338], [1.249, 7.67, 18.348], [0.866, 5.139, 18.358], [-0.363, 1.052, 19.137], [-1.301, 4.657, 19.135], [-0.628, 8.71, 19.153], [0.3, 3.115, 19.959], [0.267, 6.496, 20.197], [1.856, 5.025, 20.915], [-1.886, 5.972, 20.914], [0.869, 8.531, 20.936], [-0.368, 4.443, 21.678], [-1.293, 8.053, 21.725], [-0.613, 1.901, 21.738]]}}, {"contact_face": "(111)", "contact_strains_percent": [1.5, -5.0], "area_angstrom2": 32.1, "formula": "Al18Co19Ga20N38Si19", "electron_barrier_eV": 1.86, "hole_barrier_eV": 2.32, "interface_energy_J_per_m2": 2.06, "rough_electron_barrier_at_the_opposite_face_eV": 1.39, "k_mesh": [6, 6, 1], "largest_force_eV_per_angstrom": 0.11, "relaxation_settled": true, "thickest_mixed_layer_angstrom": 0.0, "contact_atoms": 38, "contact_atoms_over_3.6_angstrom_from_the_semiconductors": 24, "structure_from_the_learned_potential": {"lattice_angstrom": [[3.145, 5.098, 0.0], [-3.145, 5.098, 0.0], [-1.312, -0.006, 38.826]], "species": ["Si", "Co", "Si", "Si", "Si", "Co", "Co", "Co", "Si", "Ga", "N", "Ga", "N", "Al", "N", "N", "Al", "N", "N", "Ga", "Ga", "Al", "N", "Al", "N", "N", "N", "Ga", "Ga", "Al", "N", "Al", "N", "Ga", "N", "Ga", "N", "Al", "N", "Al", "N", "Ga", "N", "Ga", "N", "Al", "N", "Al", "N", "Ga", "N", "Ga", "N", "Al", "N", "Al", "N", "Ga", "N", "Ga", "N", "Al", "N", "Al", "N", "Ga", "N", "Ga", "N", "Al", "Al", "N", "N", "N", "N", "Ga", "Ga", "Al", "Al", "N", "N", "N", "Ga", "N", "Ga", "Si", "Si", "Co", "Co", "Co", "Si", "Co", "Si", "Si", "Si", "Co", "Co", "Co", "Si", "Co", "Si", "Si", "Si", "Co", "Co", "Co", "Si", "Co", "Si", "Si", "Si", "Co", "Co", "Co"], "cartesian_positions_angstrom": [[-1.836, 4.261, -16.669], [1.366, 5.944, -16.413], [-0.228, 7.442, -15.763], [0.379, 1.384, -15.753], [0.74, 3.94, -15.592], [-1.176, 2.871, -15.021], [-0.913, 5.495, -15.023], [-0.233, 9.495, -14.867], [1.433, 5.875, -14.009], [0.073, 7.877, -13.184], [-0.051, 5.863, -13.138], [-0.014, 2.47, -13.128], [2.878, 5.568, -13.075], [-0.027, 5.134, -11.391], [0.041, 3.214, -11.395], [0.02, 8.302, -11.332], [-0.042, 10.168, -11.299], [-1.594, 5.665, -10.459], [1.538, 5.674, -10.424], [-1.558, 7.62, -10.431], [1.59, 7.625, -10.426], [-1.574, 5.102, -8.62], [1.575, 3.202, -8.638], [1.56, 5.098, -8.607], [-1.562, 3.21, -8.638], [-0.004, 0.576, -7.724], [-0.008, 5.679, -7.717], [0.004, 7.642, -7.714], [0.004, 2.539, -7.71], [-0.001, 5.106, -5.892], [0.001, 3.211, -5.91], [0.001, 0.008, -5.895], [0.001, 8.309, -5.911], [-1.573, 2.55, -4.994], [1.573, 5.681, -4.994], [1.573, 2.55, -4.994], [-1.573, 5.681, -4.994], [1.573, 5.109, -3.178], [1.573, 3.217, -3.178], [-1.573, 5.109, -3.178], [-1.573, 3.217, -3.178], [0.0, 2.55, -2.27], [0.0, 0.584, -2.27], [0.0, 7.647, -2.27], [0.0, 5.681, -2.27], [0.0, 0.012, -0.454], [0.0, 8.314, -0.454], [0.0, 5.109, -0.454], [0.0, 3.217, -0.454], [1.573, 2.55, 0.454], [-1.573, 5.681, 0.454], [-1.573, 2.55, 0.454], [1.573, 5.681, 0.454], [-1.573, 5.109, 2.27], [-1.573, 3.217, 2.27], [1.573, 5.109, 2.27], [1.573, 3.217, 2.27], [0.0, 7.647, 3.178], [0.0, 5.681, 3.178], [0.0, 2.55, 3.178], [0.0, 0.584, 3.178], [0.0, 5.109, 4.994], [0.0, 3.217, 4.994], [0.0, 0.012, 4.994], [0.0, 8.314, 4.994], [-1.575, 2.554, 5.905], [1.575, 5.688, 5.904], [1.574, 2.554, 5.898], [-1.573, 5.685, 5.899], [-1.569, 5.102, 7.697], [1.58, 5.118, 7.707], [1.569, 3.225, 7.718], [-1.583, 3.208, 7.74], [-0.008, 5.702, 8.599], [0.022, 0.578, 8.626], [0.008, 2.543, 8.622], [-0.026, 7.665, 8.655], [0.026, 5.106, 10.362], [0.031, 10.205, 10.424], [0.009, 3.226, 10.42], [-0.07, 8.325, 10.504], [1.587, 5.759, 11.185], [-1.584, 2.656, 11.359], [-1.522, 5.639, 11.413], [1.508, 2.68, 11.609], [1.585, 5.701, 12.943], [-1.105, 4.817, 12.98], [0.598, 1.246, 13.727], [0.854, 3.768, 13.747], [-1.538, 2.735, 13.755], [-0.066, 9.259, 14.25], [0.015, 5.957, 14.736], [-1.518, 7.448, 15.369], [2.201, 6.465, 15.439], [-0.57, 3.92, 15.5], [0.66, 8.007, 16.186], [1.588, 4.403, 16.235], [-2.219, 5.449, 16.231], [-0.013, 5.951, 17.026], [0.048, 2.557, 17.316], [-1.556, 4.03, 17.97], [-0.949, 8.18, 17.974], [2.582, 5.614, 17.997], [0.672, 4.612, 18.772], [-1.547, 6.09, 18.783], [0.914, 7.15, 18.783], [-0.009, 2.554, 19.596], [0.03, 9.35, 19.844], [1.591, 5.724, 20.554], [-0.948, 4.775, 20.555], [-0.56, 7.317, 20.574], [0.682, 1.207, 21.281], [-1.558, 2.694, 21.326], [0.908, 3.749, 21.392]]}, "structure_relaxed_in_r2scan": {"lattice_angstrom": [[3.145, 5.098, 0.0], [-3.145, 5.098, 0.0], [-1.281, 0.025, 38.871]], "species": ["Si", "Co", "Si", "Si", "Si", "Co", "Co", "Co", "Si", "Ga", "N", "Ga", "N", "Al", "N", "N", "Al", "N", "N", "Ga", "Ga", "Al", "N", "Al", "N", "N", "N", "Ga", "Ga", "Al", "N", "Al", "N", "Ga", "N", "Ga", "N", "Al", "N", "Al", "N", "Ga", "N", "Ga", "N", "Al", "N", "Al", "N", "Ga", "N", "Ga", "N", "Al", "N", "Al", "N", "Ga", "N", "Ga", "N", "Al", "N", "Al", "N", "Ga", "N", "Ga", "N", "Al", "Al", "N", "N", "N", "N", "Ga", "Ga", "Al", "Al", "N", "N", "N", "Ga", "N", "Ga", "Si", "Si", "Co", "Co", "Co", "Si", "Co", "Si", "Si", "Si", "Co", "Co", "Co", "Si", "Co", "Si", "Si", "Si", "Co", "Co", "Co", "Si", "Co", "Si", "Si", "Si", "Co", "Co", "Co"], "cartesian_positions_angstrom": [[-1.88, 4.228, -16.682], [1.318, 5.932, -16.444], [-0.261, 7.41, -15.766], [0.323, 1.326, -15.793], [0.706, 3.933, -15.603], [-1.197, 2.839, -15.039], [-0.97, 5.463, -15.01], [-0.28, 9.464, -14.828], [1.45, 5.883, -14.018], [0.083, 7.876, -13.179], [-0.023, 5.854, -13.127], [0.017, 2.53, -13.17], [2.903, 5.618, -13.071], [-0.02, 5.14, -11.387], [0.04, 3.225, -11.392], [0.026, 8.323, -11.312], [-0.036, 10.192, -11.303], [-1.587, 5.683, -10.446], [1.543, 5.689, -10.412], [-1.554, 7.636, -10.441], [1.597, 7.636, -10.438], [-1.571, 5.108, -8.624], [1.576, 3.208, -8.631], [1.562, 5.104, -8.61], [-1.558, 3.214, -8.633], [-0.001, 0.581, -7.717], [-0.006, 5.685, -7.711], [0.007, 7.646, -7.72], [0.006, 2.543, -7.713], [-0.001, 5.107, -5.895], [0.001, 3.212, -5.905], [0.001, 0.008, -5.897], [0.002, 8.309, -5.908], [-1.573, 2.55, -4.994], [1.573, 5.681, -4.994], [1.573, 2.55, -4.994], [-1.573, 5.681, -4.994], [1.573, 5.109, -3.178], [1.573, 3.217, -3.178], [-1.573, 5.109, -3.178], [-1.573, 3.217, -3.178], [0.0, 2.55, -2.27], [0.0, 0.584, -2.27], [0.0, 7.647, -2.27], [0.0, 5.681, -2.27], [0.0, 0.012, -0.454], [0.0, 8.314, -0.454], [0.0, 5.109, -0.454], [0.0, 3.217, -0.454], [1.573, 2.55, 0.454], [-1.573, 5.681, 0.454], [-1.573, 2.55, 0.454], [1.573, 5.681, 0.454], [-1.573, 5.109, 2.27], [-1.573, 3.217, 2.27], [1.573, 5.109, 2.27], [1.573, 3.217, 2.27], [0.0, 7.647, 3.178], [0.0, 5.681, 3.178], [0.0, 2.55, 3.178], [0.0, 0.584, 3.178], [0.0, 5.109, 4.994], [0.0, 3.217, 4.994], [0.0, 0.012, 4.994], [0.0, 8.314, 4.994], [-1.575, 2.553, 5.908], [1.577, 5.689, 5.896], [1.575, 2.552, 5.901], [-1.571, 5.685, 5.892], [-1.559, 5.101, 7.697], [1.589, 5.115, 7.703], [1.578, 3.223, 7.712], [-1.576, 3.208, 7.735], [0.007, 5.7, 8.589], [0.03, 0.58, 8.612], [0.016, 2.544, 8.626], [-0.018, 7.661, 8.66], [0.054, 5.104, 10.361], [0.047, 10.202, 10.414], [0.027, 3.225, 10.416], [-0.063, 8.324, 10.497], [1.615, 5.768, 11.185], [-1.57, 2.674, 11.366], [-1.494, 5.626, 11.373], [1.511, 2.665, 11.614], [1.596, 5.701, 12.946], [-1.184, 4.842, 12.982], [0.574, 1.311, 13.764], [0.811, 3.778, 13.73], [-1.563, 2.743, 13.747], [-0.097, 9.282, 14.28], [-0.017, 5.974, 14.72], [-1.56, 7.456, 15.419], [2.164, 6.483, 15.455], [-0.586, 3.922, 15.505], [0.63, 8.014, 16.176], [1.557, 4.421, 16.235], [-2.246, 5.443, 16.233], [-0.036, 5.956, 17.04], [0.021, 2.568, 17.327], [-1.589, 4.033, 17.998], [-0.978, 8.19, 17.996], [2.56, 5.623, 18.017], [0.637, 4.62, 18.786], [-1.568, 6.1, 18.8], [0.895, 7.154, 18.799], [-0.019, 2.56, 19.625], [-0.001, 9.363, 19.858], [1.565, 5.727, 20.565], [-0.98, 4.782, 20.579], [-0.586, 7.33, 20.593], [0.651, 1.219, 21.324], [-1.574, 2.698, 21.356], [0.889, 3.76, 21.436]]}}], "notes_on_the_results": {"notes": ["the search could add or remove atoms at the chemical potentials given, as if from a reservoir, and the interface energy includes what that gained; had the two crystals been their only source, with pure elements left over or the alloy's proportions shifted, the same cells would give 2.10 J/m², or less if those elements reacted in turn"]}, "run_times": ["structure search with the learned potential PET-MAD, 2 runs (114 to 115 atoms): 585 to 589 s each on 16 vCPUs (AMD EPYC).", "r²SCAN relaxation in our DFT code, 2 runs (114 to 115 atoms): 241 to 282 s each on 16 vCPUs (AMD EPYC, Intel Xeon).", "r²SCAN single point in our DFT code (115 atoms): 1,365 s on 16 vCPUs (Intel Xeon).", "r²SCAN single point in our DFT code (114 atoms): 119 s on 16 vCPUs (AMD EPYC)."]}